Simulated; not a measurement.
{"material": "an amorphous solid of 66.7% C, 33.3% H by atoms, at 1.8 g/cm³", "nominal_atomic_percent": {"C": 66.7, "H": 33.3}, "how_its_cells_were_made": "Learned potentials (NEPs) cooled 6 melts of about 132 atoms (starting temperature 4000 K) at 35 to 140 K/ps, at the stated density. Of several coolings of each, the amorphous one of lowest energy was annealed by the learned potential PET-MAD. The amorphous ones were 6 from NEP89. VASP, in r²SCAN+rVV10 without spin, then relaxed each glass's atoms at 0 K. Springs hindered gas molecules from forming while it was hot. The density is an input. So fast a quench leaves far more dangling bonds than a real film has, and the composition may really crystallise or unmix.", "cells": 6, "density": {"method": "It's an input.", "g_per_cm3": 1.8}, "pressure": {"method": "The static pressure at that density, in r²SCAN+rVV10 by our DFT code.", "known_error": "It was within 1.5 GPa of VASP's in 19 films. It depends on the quench, and isn't a prediction of a deposited film's stress.", "gpa": 1.6}, "thermal_conductivity": {"method": "Calculated by the harmonic theory of Allen and Feldman, in r²SCAN+rVV10 without spin, by our plane-wave PAW DFT code. That relaxed each cell's atoms again at its volume, to 0.003 eV/Å, and found its force constants by perturbation theory, at 500 eV and the k-point (¼, ¼, ¼). They were interpolated to 4×4×4 wavevectors. The long-ranged forces of the Born charges are left out in every cell, where the filled and empty levels at that k-point, which may be a defect's, lie within 0.5 eV, and the levels there are smeared by 0.05 eV. A mode's diffusivity sums its couplings to the others by the heat flux, and we gave that sum's delta function a Gaussian's standard deviation of 2.5 meV, which is four spacings of the lower half of the modes. The modes have Bose–Einstein statistics, and the structure is frozen at every temperature. Anharmonicity, the long free paths of sound waves, any electrons' heat and a film's interfaces are left out.", "known_error": "It failed its check, and can read far too low. For 17 films of silicon nitride, silicon and carbon at room temperature, it gave a median 0.7 of the measured value, and 0.4 to 1.0 for eight in ten. It told them apart no better than one constant does. Hydrogenated silicon came out at a third of the measured value, and a bulk diamond-like carbon at under a tenth. Three carbon films read 0.8 to 1.5 at room temperature, and 0.4 to 0.9 at 100 K.", "numerical_tests": "In tests on ten networks' cells, more k-points moved the value at 300 K by 1% or less, and the Born charges' forces by up to 3%. Twice the atoms raised silicon's by 11%. VASP's force constants, with our own sum, agreed within about 1% in one cell.", "cautions": ["Some of these results are doubtful; see the notes after them."], "at_300_k_w_per_m_k": 1.08, "its_standard_error_over_the_cells": 0.04, "by_cell_at_300_k_w_per_m_k": {"1": 1.16, "2": 1.01, "3": 0.919, "4": 1.16, "5": 1.15, "6": 1.04}, "thermal_diffusivity_at_300_k_mm2_per_s": 0.634, "by_temperature_w_per_m_k": {"100 K": 0.349, "150 K": 0.564, "200 K": 0.761, "250 K": 0.932, "300 K": 1.08, "400 K": 1.29, "500 K": 1.44, "600 K": 1.54}, "notes_on_the_results": {"cautions": ["In cell 6, some interpolated modes away from Γ are imaginary, and are left out.", "In cell 6, halving or doubling the Gaussian changes the value at 100 K by 15%."]}}, "minimum_thermal_conductivity": {"method": "Cahill and Pohl's formula, for comparison, with the speeds of sound from Voigt's averages of VASP's r²SCAN+rVV10 elastic constants. For those a learned potential proposed how the ions follow a strain.", "known_error": "For 17 films, the value at 300 K was a median 0.75 of the measured one, and 0.55 to 1.5 for eight in ten. It told them apart no better than one constant does.", "longitudinal_and_transverse_speeds_km_per_s": [9.25, 5.29], "at_300_k_w_per_m_k": 1.8, "at_high_temperature_w_per_m_k": 2.8}, "thermodynamics": {"method": "Our harmonic sums over the same r²SCAN+rVV10 modes of our DFT code, at constant volume.", "known_error": "They weren't checked against measurements. They leave out anharmonicity, expansion, the glass transition and the configurational entropy.", "heat_capacity_j_per_g_k": {"100 K": 0.215, "150 K": 0.385, "200 K": 0.567, "250 K": 0.754, "300 K": 0.942, "400 K": 1.29, "500 K": 1.58, "600 K": 1.81}, "vibrational_entropy_at_300_k_j_per_k_and_mole_of_atoms": 5.64, "zero_point_energy_mev_per_atom": 213.0}, "vibrations": {"method": "Our sums over the same harmonic r²SCAN+rVV10 modes and Allen–Feldman diffusivities of our DFT code, with the cells pooled. A participation ratio is 1 where all atoms share a mode's energy equally.", "known_error": "They weren't checked against measurements. In four cells of various glasses, VASP's wavenumbers agreed within about 5 cm⁻¹ (root mean square). So small a cell describes the lowest band poorly, and overstates a localised mode's participation ratio.", "columns": ["per cent of the modes", "their mean diffusivity in mm²/s", "per cent of the conductivity at 300 K", "their mean participation ratio at Γ"], "by_wavenumber_per_cm": {"0 to 200": [5.4, 0.999, 26.1, 0.29], "200 to 400": [9.8, 0.741, 30.5, 0.37], "400 to 600": [10.6, 0.667, 22.6, 0.41], "600 to 800": [11.7, 0.539, 13.6, 0.36], "800 to 1000": [12.3, 0.292, 4.8, 0.25], "1000 to 1200": [10.5, 0.202, 1.6, 0.24], "1200 to 1400": [15.8, 0.124, 0.8, 0.2], "1400 to 1600": [10.8, 0.066, 0.2, 0.12], "1600 to 1800": [2.0, 0.021, 0.0, 0.04], "2800 to 3000": [1.3, 0.001, 0.0, 0.01], "3000 to 3200": [7.7, 0.002, 0.0, 0.01], "3200 to 3400": [2.0, 0.001, 0.0, 0.01]}}, "run_times": ["melt and quenches on learned NEPs in LAMMPS, and an anneal on PET-MAD-S 1.6, 6 runs (132 atoms): 8,227 to 8,537 s each on 4 vCPUs (AMD EPYC).", "r²SCAN+rVV10 relaxation, perturbation theory and Allen–Feldman sums in our DFT code, 6 runs (132 atoms): 598 to 629 s each on 16 vCPUs (AMD EPYC)."]}